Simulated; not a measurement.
{"material": "MoAl₅ on ZnTe(110)", "family": "metallic compounds on III–V and II–VI semiconductors", "design": {"semiconductor": "ZnTe", "face": "(110)", "contact": "MoAl5"}, "name": "MoAl₅ on ZnTe(110)", "semiconductor": "ZnTe", "semiconductor_face": "(110)", "contact": "MoAl5", "contact_structure": "relaxed from COD 1522874", "contact_space_group": "P6_322", "spin": "none, so any magnetic order is left out", "terminating_element": null, "segregated_element": null, "method": "Periodic cells of alternating semiconductor and contact, each with two interfaces and its own orientation of the contact, which takes the strain. The learned potential PET-MAD chose each cell's endings and arrangement. Our DFT code then relaxed all but the semiconductor's middle in r²SCAN (PAW, 480 eV). A barrier joins r²SCAN's Fermi level to the bulk's HSE06 band edges through the electrostatic potential in that middle, with spin–orbit coupling in the valence edge. It and the interface energy are means of the cell's two interfaces. The interface energy is against the bulk semiconductor and the strained contact, whose strain energy is the learned potential's, at the chemical potentials given, which are in the middle of any range that is left free, and against the pure element for any added atoms. That with no reservoir has each cell at the potentials that favour it least, of those that the two crystals allow. A relaxation has settled once its forces are under 0.12 eV/Å and the next step promises under 0.03 eV, or once they are under 0.35 eV/Å and two steps have gained under 0.03 eV.", "check_against_measurements": {"summary": "This method failed its comparison with measurements on such contacts. Against 47 published barriers of cleanly laid contacts on III–V crystals, nearly all pure metals and two on an antimony-covered face, it was 0.30 eV off (root mean square), and 0.19 eV too low on average. The difference between two contacts on one crystal was 0.22 eV off, which is worse than the 0.17 eV of predicting none, though the difference between two semiconductors under one metal did beat that. These compounds, the ordered alloys and interface energies are unchecked. So these values are this method's, and aren't known to be a real contact's.", "properties": {}}, "notes": ["with one cell, the barrier is that of the arrangement found, and another search could give a different one", "every interface is clean and at 0 K; the search lets the outer 3 to 4 Å of each crystal mix, which for a reactive metal can take up most or all of the contact, as that may be only 11 Å thick", "the search is short and can miss the lowest arrangement, and the barriers have no image lowering or band bending", "the k-mesh is shifted to leave out the zone's centre, so states at a band's very edge aren't sampled; a negative barrier means that the Fermi level lies in the band, and its size is rough", "VASP supplied the band edges' small steps from the k-mesh to the true extrema, and the spin–orbit shift", "the comparison with measurements above has no II–VI crystal; in a separate one, electron barriers on ZnS, ZnTe and CdTe were nearly 0.4 eV too low"], "caution": "Some of these results are doubtful; see the notes after them.", "electron_barrier_eV": 1.14, "hole_barrier_eV": 0.82, "hse06_band_gap_eV": 1.96, "interface_energy_J_per_m2": 1.17, "interface_energy_with_no_reservoir_J_per_m2": 1.57, "values_are": "means over the cells", "cells_without_a_result": 0, "barrier_standard_error_eV": 0.21, "barrier_standard_error_is": "from the difference between a cell's two interfaces", "chemical_potentials_against_the_elements_eV": {"Zn": -0.57, "Te": -0.57, "Mo": -0.8, "Al": -0.16}, "cells": [{"contact_face": "(0001)", "contact_strains_percent": [2.5, 0.4], "area_angstrom2": 105.8, "formula": "Al115Mo20Te52Zn47", "electron_barrier_eV": 1.14, "hole_barrier_eV": 0.82, "interface_energy_J_per_m2": 1.17, "rough_electron_barriers_at_the_semiconductors_upper_and_lower_faces_from_the_field_in_its_middle_eV": [1.34, 0.93], "k_mesh": [4, 2, 1], "largest_force_eV_per_angstrom": 0.086, "relaxation_settled": true, "thickest_mixed_layer_angstrom": 0.0, "contact_atoms": 135, "contact_atoms_over_3.6_angstrom_from_the_semiconductors": 107, "structure_from_the_learned_potential": {"lattice_angstrom": [[-8.647, 0.0, 0.0], [-4.324, -12.229, 0.0], [-1.554, 1.203, 48.075]], "species": ["Al", "Al", "Mo", "Al", "Al", "Mo", "Mo", "Mo", "Al", "Al", "Mo", "Al", "Al", "Al", "Al", "Al", "Al", "Al", "Al", "Al", "Al", "Al", "Al", "Al", "Al", "Al", "Al", "Al", "Al", "Al", "Zn", "Te", "Te", "Zn", "Te", "Te", "Te", "Te", "Te", "Zn", "Te", "Zn", "Zn", "Zn", "Te", "Zn", "Zn", "Te", "Zn", "Zn", "Te", "Te", "Te", "Te", "Te", "Te", "Zn", "Zn", "Zn", "Zn", "Te", "Te", "Te", "Te", "Zn", "Zn", "Zn", "Zn", "Te", "Te", "Te", "Te", "Zn", "Zn", "Zn", "Zn", "Te", "Te", "Te", "Te", "Zn", "Zn", "Zn", "Zn", "Te", "Te", "Te", "Te", "Zn", "Zn", "Zn", "Zn", "Te", "Te", "Te", "Te", "Zn", "Zn", "Zn", "Zn", "Zn", "Zn", "Te", "Zn", "Te", "Zn", "Te", "Te", "Te", "Zn", "Te", "Te", "Zn", "Te", "Zn", "Zn", "Zn", "Zn", "Zn", "Zn", "Te", "Te", "Te", "Te", "Te", "Te", "Te", "Zn", "Te", "Al", "Al", "Al", "Al", "Al", "Al", "Al", "Al", "Al", "Al", "Al", "Al", "Al", "Al", "Al", "Al", "Al", "Al", "Al", "Al", "Al", "Mo", "Mo", "Mo", "Mo", "Al", "Al", "Al", "Al", "Mo", "Al", "Al", "Al", "Al", "Al", "Al", "Al", "Al", "Al", "Al", "Al", "Al", "Al", "Al", "Al", "Al", "Al", "Al", "Al", "Al", "Al", "Al", "Al", "Al", "Al", "Mo", "Mo", "Mo", "Mo", "Mo", "Al", "Al", "Al", "Al", "Al", "Al", "Al", "Al", "Al", "Al", "Al", "Al", "Al", "Al", "Al", "Al", "Al", "Al", "Al", "Al", "Al", "Al", "Al", "Al", "Al", "Mo", "Mo", "Mo", "Mo", "Mo", "Al", "Al", "Al", "Al", "Al", "Al", "Al", "Al", "Al", "Al", "Al", "Al", "Al", "Al", "Al"], "cartesian_positions_angstrom": [[-7.938, -7.181, -16.466], [-3.568, -9.613, -16.456], [-10.79, -7.203, -16.45], [-7.889, -2.311, -16.42], [-7.917, -12.081, -16.402], [-10.772, -12.079, -16.392], [-6.482, -9.623, -16.394], [-6.467, -4.785, -16.374], [-3.59, -4.737, -16.381], [-5.0, -7.189, -16.386], [-2.135, -2.33, -16.328], [-9.347, -9.613, -16.358], [-5.038, -2.295, -16.329], [-5.03, -12.075, -16.304], [-9.34, -4.734, -16.291], [-6.497, -7.961, -14.29], [-2.152, -5.662, -14.241], [-5.019, -10.323, -14.218], [-2.18, -0.725, -14.195], [-7.816, -0.639, -14.194], [-10.807, -10.369, -14.201], [-7.896, -10.436, -14.183], [-5.025, -5.552, -14.157], [-7.897, -5.567, -14.149], [-6.481, -3.137, -14.13], [-3.555, -7.956, -14.152], [-3.598, -3.11, -14.117], [-9.377, -7.966, -14.135], [-5.007, -0.631, -14.087], [-9.329, -3.032, -14.088], [-0.753, -0.574, -12.017], [-10.842, -11.817, -11.975], [-2.13, -4.08, -11.94], [-10.829, -7.092, -11.939], [-6.467, -4.734, -11.895], [-6.413, -10.4, -11.858], [-8.72, -7.488, -9.9], [-4.196, -7.472, -9.873], [-4.303, -1.443, -9.829], [-6.452, -8.894, -9.667], [-8.706, -1.586, -9.67], [-6.401, -2.976, -9.662], [-2.276, -2.95, -9.422], [-10.782, -8.861, -9.143], [-6.51, -10.618, -7.634], [-4.274, -0.072, -7.608], [-8.635, -6.141, -7.587], [-6.488, -4.601, -7.59], [-4.322, -6.122, -7.563], [-4.397, -12.201, -7.548], [-10.802, -10.796, -7.501], [-2.156, -4.645, -7.494], [-8.647, -7.643, -5.405], [-4.324, -7.643, -5.405], [-4.324, -1.529, -5.405], [-8.647, -1.529, -5.405], [-6.486, -3.057, -5.405], [-2.162, -3.057, -5.405], [-6.486, -9.172, -5.405], [-10.809, -9.172, -5.405], [-6.486, -4.586, -3.243], [-2.162, -4.586, -3.243], [-6.486, -10.701, -3.243], [-10.809, -10.701, -3.243], [-8.647, -12.229, -3.243], [-4.324, -12.229, -3.243], [-4.324, -6.115, -3.243], [-8.647, -6.115, -3.243], [-4.324, -1.529, -1.081], [-8.647, -1.529, -1.081], [-4.324, -7.643, -1.081], [-8.647, -7.643, -1.081], [-6.486, -9.172, -1.081], [-10.809, -9.172, -1.081], [-2.162, -3.057, -1.081], [-6.486, -3.057, -1.081], [-6.486, -10.701, 1.081], [-10.809, -10.701, 1.081], [-2.162, -4.586, 1.081], [-6.486, -4.586, 1.081], [-4.324, -6.115, 1.081], [-8.647, -6.115, 1.081], [-4.324, -12.229, 1.081], [-8.647, -12.229, 1.081], [-4.324, -7.643, 3.243], [-8.647, -7.643, 3.243], [-8.647, -1.529, 3.243], [-4.324, -1.529, 3.243], [-2.162, -3.057, 3.243], [-6.486, -3.057, 3.243], [-10.809, -9.172, 3.243], [-6.486, -9.172, 3.243], [-2.162, -4.586, 5.405], [-6.486, -4.586, 5.405], [-10.809, -10.701, 5.405], [-6.486, -10.701, 5.405], [-4.324, -12.229, 5.405], [-8.647, -12.229, 5.405], [-8.647, -6.115, 5.405], [-4.324, -6.115, 5.405], [-10.811, -9.153, 7.537], [-6.483, -3.054, 7.55], [-4.313, -1.534, 7.567], [-2.155, -3.067, 7.562], [-8.649, -7.633, 7.57], [-6.488, -9.168, 7.566], [-8.65, -1.529, 7.576], [-4.327, -7.626, 7.583], [-10.818, -10.766, 9.628], [-4.29, -6.062, 9.726], [-6.499, -4.614, 9.714], [-6.478, -10.701, 9.733], [-4.309, -0.03, 9.748], [-2.14, -4.55, 9.764], [-8.664, -6.167, 9.779], [-0.022, -0.05, 9.782], [-6.504, -2.626, 11.376], [-10.71, -9.07, 11.55], [-2.186, -2.656, 11.602], [-6.561, -9.059, 11.776], [-4.251, -7.666, 11.873], [-8.685, -7.574, 12.001], [-4.386, -1.321, 12.024], [-8.626, -1.342, 12.067], [-2.3, -3.99, 14.079], [-6.561, -10.852, 14.078], [-6.505, -5.716, 14.134], [-3.594, -6.488, 14.186], [-10.939, -10.167, 14.18], [-8.022, -6.765, 16.255], [-3.713, -9.152, 16.28], [-9.456, -9.221, 16.284], [-5.152, -11.748, 16.289], [-8.013, -11.719, 16.295], [-7.964, -1.882, 16.326], [-6.56, -9.282, 16.303], [-10.872, -11.865, 16.305], [-5.188, -1.88, 16.337], [-9.453, -4.354, 16.35], [-2.239, -1.937, 16.367], [-5.214, -6.783, 16.35], [-6.562, -4.281, 16.359], [-10.868, -6.83, 16.366], [-3.718, -4.26, 16.414], [-12.335, -10.883, 18.422], [-3.692, -5.984, 18.49], [-8.004, -8.43, 18.49], [-8.018, -3.512, 18.526], [-3.701, -1.104, 18.524], [-9.458, -10.879, 18.501], [-10.904, -8.438, 18.508], [-6.575, -10.916, 18.546], [-2.238, -3.534, 18.564], [-6.589, -5.978, 18.56], [-9.446, -5.986, 18.573], [-0.802, -1.098, 18.604], [-5.154, -8.447, 18.586], [-5.156, -3.506, 18.622], [-6.574, -1.091, 18.662], [-2.286, -0.282, 20.752], [-10.933, -10.077, 20.699], [-6.615, -7.614, 20.738], [-2.286, -5.172, 20.734], [-6.616, -2.723, 20.776], [-5.138, -10.109, 20.73], [-9.46, -7.668, 20.729], [-5.127, -5.22, 20.744], [-9.454, -2.766, 20.758], [-5.118, -0.314, 20.754], [-7.987, -0.257, 20.757], [-7.991, -10.062, 20.72], [-3.657, -7.618, 20.728], [-7.99, -5.171, 20.751], [-3.659, -2.72, 20.76], [-0.807, -1.094, 22.94], [-9.458, -10.872, 22.916], [-5.131, -8.433, 22.926], [-9.459, -5.993, 22.928], [-5.129, -3.542, 22.942], [-6.583, -10.875, 22.931], [-10.902, -8.44, 22.921], [-6.576, -5.987, 22.934], [-2.251, -3.546, 22.941], [-6.575, -1.088, 22.949], [-12.342, -10.877, 22.917], [-8.017, -8.438, 22.922], [-3.692, -5.995, 22.918], [-8.018, -3.548, 22.936], [-3.693, -1.101, 22.942], [-7.989, -11.699, 25.121], [-3.663, -9.256, 25.11], [-7.987, -6.811, 25.111], [-3.664, -4.362, 25.119], [-7.987, -1.914, 25.126], [-5.14, -11.655, 25.12], [-9.463, -9.214, 25.113], [-5.138, -6.765, 25.111], [-9.461, -4.319, 25.123], [-5.138, -1.869, 25.13], [-10.933, -11.7, 25.126], [-6.61, -9.261, 25.117], [-10.933, -6.818, 25.112], [-6.61, -4.367, 25.125], [-2.287, -1.922, 25.129], [-0.821, -1.094, 27.31], [-9.463, -10.885, 27.309], [-5.144, -8.44, 27.292], [-9.467, -5.99, 27.293], [-5.14, -3.534, 27.311], [-12.344, -10.879, 27.302], [-8.021, -8.442, 27.292], [-3.697, -5.987, 27.286], [-8.016, -3.537, 27.304], [-3.692, -1.095, 27.313], [-6.58, -10.886, 27.326], [-10.902, -8.441, 27.308], [-6.579, -5.994, 27.303], [-2.255, -3.54, 27.325], [-6.579, -1.099, 27.325], [-2.294, -0.283, 29.52], [-10.934, -10.066, 29.491], [-6.616, -7.621, 29.476], [-2.299, -5.158, 29.475], [-6.614, -2.728, 29.51], [-5.139, -10.116, 29.499], [-9.456, -7.662, 29.478], [-5.136, -5.21, 29.476], [-9.452, -2.777, 29.506], [-5.127, -0.331, 29.515], [-7.983, -0.273, 29.502], [-7.987, -10.062, 29.51], [-3.66, -7.617, 29.467], [-7.986, -5.174, 29.482], [-3.664, -2.726, 29.524]]}, "structure_relaxed_in_r2scan": {"lattice_angstrom": [[-8.647, 0.0, 0.0], [-4.324, -12.229, 0.0], [-1.546, 1.207, 48.093]], "species": ["Al", "Al", "Mo", "Al", "Al", "Mo", "Mo", "Mo", "Al", "Al", "Mo", "Al", "Al", "Al", "Al", "Al", "Al", "Al", "Al", "Al", "Al", "Al", "Al", "Al", "Al", "Al", "Al", "Al", "Al", "Al", "Zn", "Te", "Te", "Zn", "Te", "Te", "Te", "Te", "Te", "Zn", "Te", "Zn", "Zn", "Zn", "Te", "Zn", "Zn", "Te", "Zn", "Zn", "Te", "Te", "Te", "Te", "Te", "Te", "Zn", "Zn", "Zn", "Zn", "Te", "Te", "Te", "Te", "Zn", "Zn", "Zn", "Zn", "Te", "Te", "Te", "Te", "Zn", "Zn", "Zn", "Zn", "Te", "Te", "Te", "Te", "Zn", "Zn", "Zn", "Zn", "Te", "Te", "Te", "Te", "Zn", "Zn", "Zn", "Zn", "Te", "Te", "Te", "Te", "Zn", "Zn", "Zn", "Zn", "Zn", "Zn", "Te", "Zn", "Te", "Zn", "Te", "Te", "Te", "Zn", "Te", "Te", "Zn", "Te", "Zn", "Zn", "Zn", "Zn", "Zn", "Zn", "Te", "Te", "Te", "Te", "Te", "Te", "Te", "Zn", "Te", "Al", "Al", "Al", "Al", "Al", "Al", "Al", "Al", "Al", "Al", "Al", "Al", "Al", "Al", "Al", "Al", "Al", "Al", "Al", "Al", "Al", "Mo", "Mo", "Mo", "Mo", "Al", "Al", "Al", "Al", "Mo", "Al", "Al", "Al", "Al", "Al", "Al", "Al", "Al", "Al", "Al", "Al", "Al", "Al", "Al", "Al", "Al", "Al", "Al", "Al", "Al", "Al", "Al", "Al", "Al", "Al", "Mo", "Mo", "Mo", "Mo", "Mo", "Al", "Al", "Al", "Al", "Al", "Al", "Al", "Al", "Al", "Al", "Al", "Al", "Al", "Al", "Al", "Al", "Al", "Al", "Al", "Al", "Al", "Al", "Al", "Al", "Al", "Mo", "Mo", "Mo", "Mo", "Mo", "Al", "Al", "Al", "Al", "Al", "Al", "Al", "Al", "Al", "Al", "Al", "Al", "Al", "Al", "Al"], "cartesian_positions_angstrom": [[-7.945, -7.178, -16.498], [-3.576, -9.619, -16.485], [-10.791, -7.22, -16.454], [-7.891, -2.306, -16.416], [-7.913, -12.077, -16.416], [-10.766, -12.085, -16.381], [-6.497, -9.603, -16.436], [-6.454, -4.773, -16.372], [-3.59, -4.737, -16.412], [-4.987, -7.189, -16.426], [-2.132, -2.326, -16.349], [-9.354, -9.624, -16.406], [-5.026, -2.307, -16.344], [-5.059, -12.07, -16.311], [-9.342, -4.739, -16.321], [-6.478, -7.929, -14.32], [-2.161, -5.625, -14.263], [-5.039, -10.308, -14.242], [-2.154, -0.732, -14.177], [-7.878, -0.602, -14.192], [-10.799, -10.367, -14.221], [-7.894, -10.387, -14.214], [-4.987, -5.534, -14.14], [-7.931, -5.536, -14.135], [-6.46, -3.152, -14.141], [-3.538, -7.946, -14.17], [-3.577, -3.102, -14.109], [-9.398, -7.945, -14.161], [-5.013, -0.614, -14.082], [-9.335, -3.048, -14.089], [-0.76, -0.691, -11.98], [-10.871, -11.777, -11.968], [-2.126, -4.054, -11.877], [-10.821, -6.968, -11.929], [-6.463, -4.732, -11.879], [-6.415, -10.5, -11.862], [-8.728, -7.52, -9.915], [-4.196, -7.498, -9.889], [-4.301, -1.436, -9.825], [-6.451, -8.928, -9.719], [-8.68, -1.612, -9.613], [-6.382, -2.992, -9.669], [-2.272, -2.946, -9.4], [-10.789, -8.898, -9.178], [-6.511, -10.615, -7.629], [-4.276, -0.072, -7.62], [-8.637, -6.152, -7.613], [-6.481, -4.616, -7.579], [-4.325, -6.141, -7.587], [-4.395, -12.19, -7.556], [-10.8, -10.79, -7.487], [-2.163, -4.66, -7.479], [-8.647, -7.643, -5.405], [-4.324, -7.643, -5.405], [-4.324, -1.529, -5.405], [-8.647, -1.529, -5.405], [-6.486, -3.057, -5.405], [-2.162, -3.057, -5.405], [-6.486, -9.172, -5.405], [-10.809, -9.172, -5.405], [-6.486, -4.586, -3.243], [-2.162, -4.586, -3.243], [-6.486, -10.701, -3.243], [-10.809, -10.701, -3.243], [-8.647, -12.229, -3.243], [-4.324, -12.229, -3.243], [-4.324, -6.115, -3.243], [-8.647, -6.115, -3.243], [-4.324, -1.529, -1.081], [-8.647, -1.529, -1.081], [-4.324, -7.643, -1.081], [-8.647, -7.643, -1.081], [-6.486, -9.172, -1.081], [-10.809, -9.172, -1.081], [-2.162, -3.057, -1.081], [-6.486, -3.057, -1.081], [-6.486, -10.701, 1.081], [-10.809, -10.701, 1.081], [-2.162, -4.586, 1.081], [-6.486, -4.586, 1.081], [-4.324, -6.115, 1.081], [-8.647, -6.115, 1.081], [-4.324, -12.229, 1.081], [-8.647, -12.229, 1.081], [-4.324, -7.643, 3.243], [-8.647, -7.643, 3.243], [-8.647, -1.529, 3.243], [-4.324, -1.529, 3.243], [-2.162, -3.057, 3.243], [-6.486, -3.057, 3.243], [-10.809, -9.172, 3.243], [-6.486, -9.172, 3.243], [-2.162, -4.586, 5.405], [-6.486, -4.586, 5.405], [-10.809, -10.701, 5.405], [-6.486, -10.701, 5.405], [-4.324, -12.229, 5.405], [-8.647, -12.229, 5.405], [-8.647, -6.115, 5.405], [-4.324, -6.115, 5.405], [-10.813, -9.153, 7.548], [-6.488, -3.044, 7.551], [-4.314, -1.535, 7.563], [-2.155, -3.061, 7.565], [-8.65, -7.634, 7.567], [-6.489, -9.167, 7.576], [-8.653, -1.523, 7.575], [-4.327, -7.625, 7.575], [-10.813, -10.778, 9.624], [-4.296, -6.047, 9.726], [-6.503, -4.601, 9.701], [-6.488, -10.714, 9.724], [-4.311, -0.047, 9.772], [-2.138, -4.548, 9.751], [-8.662, -6.164, 9.784], [-0.024, -0.055, 9.812], [-6.509, -2.643, 11.396], [-10.711, -9.073, 11.546], [-2.197, -2.712, 11.662], [-6.584, -9.071, 11.781], [-4.279, -7.698, 11.806], [-8.687, -7.558, 11.987], [-4.386, -1.348, 12.037], [-8.64, -1.374, 12.076], [-2.305, -4.213, 14.035], [-6.564, -10.829, 14.058], [-6.472, -5.667, 14.129], [-3.6, -6.64, 14.137], [-10.898, -10.126, 14.132], [-8.008, -6.755, 16.242], [-3.692, -9.171, 16.251], [-9.468, -9.214, 16.271], [-5.118, -11.69, 16.268], [-8.046, -11.701, 16.269], [-7.954, -1.853, 16.325], [-6.566, -9.278, 16.303], [-10.904, -11.836, 16.27], [-5.198, -1.839, 16.341], [-9.465, -4.283, 16.359], [-2.22, -1.838, 16.474], [-5.17, -6.735, 16.35], [-6.554, -4.254, 16.371], [-10.885, -6.839, 16.349], [-3.682, -4.203, 16.413], [-12.323, -10.888, 18.417], [-3.674, -5.965, 18.478], [-8.021, -8.438, 18.496], [-8.005, -3.508, 18.549], [-3.738, -1.079, 18.569], [-9.478, -10.888, 18.491], [-10.916, -8.436, 18.52], [-6.6, -10.897, 18.541], [-2.236, -3.499, 18.601], [-6.602, -5.978, 18.549], [-9.451, -5.975, 18.574], [-0.781, -1.074, 18.645], [-5.148, -8.448, 18.57], [-5.155, -3.51, 18.639], [-6.579, -1.108, 18.67], [-2.289, -0.285, 20.757], [-10.921, -10.091, 20.693], [-6.617, -7.622, 20.729], [-2.285, -5.166, 20.737], [-6.604, -2.733, 20.786], [-5.143, -10.118, 20.717], [-9.458, -7.668, 20.734], [-5.134, -5.228, 20.739], [-9.45, -2.758, 20.773], [-5.13, -0.298, 20.765], [-7.986, -0.267, 20.77], [-8.009, -10.063, 20.722], [-3.659, -7.626, 20.726], [-7.996, -5.179, 20.748], [-3.668, -2.717, 20.775], [-0.805, -1.09, 22.945], [-9.451, -10.868, 22.924], [-5.125, -8.437, 22.924], [-9.453, -5.989, 22.932], [-5.123, -3.55, 22.946], [-6.587, -10.873, 22.931], [-10.896, -8.444, 22.919], [-6.579, -5.991, 22.927], [-2.253, -3.545, 22.949], [-6.572, -1.094, 22.964], [-12.337, -10.876, 22.919], [-8.012, -8.433, 22.934], [-3.688, -6.0, 22.922], [-8.018, -3.54, 22.943], [-3.696, -1.103, 22.955], [-7.992, -11.689, 25.127], [-3.663, -9.247, 25.112], [-7.99, -6.8, 25.112], [-3.667, -4.354, 25.125], [-7.994, -1.906, 25.134], [-5.138, -11.652, 25.125], [-9.458, -9.21, 25.117], [-5.133, -6.765, 25.111], [-9.46, -4.316, 25.13], [-5.136, -1.873, 25.138], [-10.92, -11.686, 25.134], [-6.596, -9.247, 25.122], [-10.916, -6.806, 25.113], [-6.595, -4.353, 25.125], [-2.275, -1.906, 25.136], [-0.822, -1.093, 27.315], [-9.462, -10.882, 27.31], [-5.14, -8.442, 27.295], [-9.463, -5.983, 27.295], [-5.142, -3.535, 27.312], [-12.339, -10.883, 27.316], [-8.015, -8.439, 27.3], [-3.694, -5.988, 27.294], [-8.008, -3.541, 27.317], [-3.694, -1.099, 27.327], [-6.579, -10.883, 27.336], [-10.899, -8.434, 27.308], [-6.574, -5.995, 27.296], [-2.256, -3.528, 27.329], [-6.584, -1.099, 27.33], [-2.286, -0.283, 29.528], [-10.922, -10.067, 29.498], [-6.608, -7.612, 29.47], [-2.295, -5.159, 29.476], [-6.6, -2.728, 29.514], [-5.134, -10.12, 29.511], [-9.463, -7.662, 29.469], [-5.132, -5.207, 29.478], [-9.445, -2.777, 29.518], [-5.129, -0.326, 29.517], [-7.976, -0.28, 29.515], [-7.984, -10.056, 29.512], [-3.662, -7.62, 29.469], [-7.974, -5.178, 29.493], [-3.663, -2.734, 29.529]]}}], "notes_on_the_results": {"notes": ["in cell 1 the two interfaces together are rich in the semiconductor's anions, as the search could choose among a face's endings and add atoms; a real contact with fewer to draw on could have another barrier", "the search could add or remove atoms at the chemical potentials given, as if from a reservoir, and the interface energy includes what that gained; had the two crystals been their only source, with pure elements left over, the same cells would give 1.57 J/m², or less if those elements reacted in turn", "the calculated gap is 0.2 to 0.4 eV narrower than the measured one"]}, "run_times": ["structure search with the learned potential PET-MAD (234 atoms): 1,177 s on 16 vCPUs (AMD EPYC).", "r²SCAN relaxation in our DFT code (234 atoms): 274 s on 60 vCPUs (AMD EPYC).", "r²SCAN single point in our DFT code (234 atoms): 465 s on 60 vCPUs (AMD EPYC)."]}